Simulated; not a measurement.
{"formula": "LiGaH4", "space_group": "Cmcm", "property": "refractive index and optical absorption", "method": {"name": "r²SCAN by independent particles, moved to HSE06's gap, without excitons, local fields, phonons or spin–orbit coupling", "program": "dft", "known_error": "In our tests on 54 crystals with direct gaps over 1.2 eV, it missed the refractive index measured below the gap by 3% on average, while Abbe numbers were about a quarter too high, and absorption near the edge was often only half the measured."}, "notes": ["Coordinates of k are in the reciprocal axes of the conventional cell.", "The remaining notes are on the crystal's structure and ground state.", "The gap in r²SCAN is typically 20 to 30% too narrow, by our tests."], "structure": {"cell": {"a": 6.435, "b": 6.862, "c": 6.113}, "sites": [["Li", "4c", 0, 0.0775, 0.25], ["Ga", "4c", 0, 0.6744, 0.25], ["H", "8f", 0, 0.1787, 0.5477], ["H", "8g", 0.1999, 0.544, 0.25]], "relaxed_in": "r²SCAN", "starting_structure": "a calculated one from the Materials Project"}, "values": {"refractive_index_at_long_wavelengths": 1.74, "electronic_permittivity": 3.01, "refractive_index_at_589_nm": 1.77, "refractive_index_at_589_nm_by_polarisation": {"along a": 1.77, "along b": 1.8, "along c": 1.75}, "birefringence_at_long_wavelengths": 0.037, "birefringence_at_589_nm": 0.041, "abbe_number": 29, "onset_of_direct_absorption_at_1_per_μm_eV": 6.3, "onset_above_band_gap_eV": 0.62, "onset_of_direct_absorption_at_10_per_μm_eV": 6.46, "direct_absorption_at_589_nm_per_μm": 0, "efficiency_of_an_ideal_solar_cell_0.5_μm_thick_by_direct_absorption_percent": 0.0}, "ground_state": {"method": "r²SCAN", "program": "dft", "energy_above_hull_meV_per_atom": 15, "magnetic_order": "none"}, "notes_on_the_results": {"notes": ["Every transition is moved up by 0.68 eV, which makes the least direct gap 6.30 eV, as in HSE06. The band gap in HSE06 is 5.68 eV, and without phonons nothing is absorbed between the two.", "The transition across r²SCAN's least direct gap, at a point near k = (0.18, 0, 0), is allowed: its Kane energy 2|p|²/m is 1.55 eV, as a mean over polarisations (0.00 along a, 0.00 along b and 4.7 along c).", "Some polarisation reaches 1 per μm at 6.30 eV, and at 6.44 eV all of them do, a spread of 0.15 eV. By axis, it is first reached at 6.33 eV along a, 6.44 eV along b and 6.30 eV along c.", "Up to 13 eV, the mean ε₂, smoothed by 0.1 eV, has a peak of 7.8 at 7.7 eV.", "The onsets share the error of HSE06's gap. In our tests on crystals other than halides to which it gave 4 to 6 eV, HSE06 missed 14 measured band gaps by 0.4 eV on average, nearly always too narrow, and 28 edges of absorption by as much, either way."]}, "run_times": {"this_property": ["HSE06 single point with band energies (12 atoms, 45 k-points, bands at 8 k-points): 11 s on 16 vCPUs (Intel Xeon).", "r²SCAN single point with independent-particle optics (12 atoms, 128 k-points, 64-point k-mesh for the optics, 54 bands, k·p interpolation between the k-points): 39 s on 4 vCPUs (Intel Xeon).", "r²SCAN single point with independent-particle optics (12 atoms, 128 k-points, 1 k-point for the optics, 23 empty bands): 7 s on 4 vCPUs (Intel Xeon).", "Together these used 6.0 vCPU-minutes."]}}